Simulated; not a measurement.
{"formula": "C7H10N2O2", "space_group": "P-1", "property": "band gap", "method": {"name": "HSE06, without phonons or spin–orbit coupling, but for the values that name the coupling", "program": "dft", "known_error": "In our tests on crystals of molecules or rare-gas atoms, HSE06's gap was 2 to 4.6 eV narrower than our G₀W₀'s and 3.8 narrower than one measured band gap, though 0.3 above one edge of absorption."}, "notes": ["HSE06's band edges were sought on its k-mesh, at points where the ground state's bands lie at or near their edges, and where its own levels pointed to a narrower gap. So a place that symmetry doesn't fix is usually taken from those bands, and is only rough.", "Coordinates of k are in the reciprocal axes of the conventional cell."], "values": {"band_gap_eV": 4.48, "gap_type": "indirect", "valence_top_at": "zone-boundary point k = (0.5, −0.5, 0.5)", "conduction_bottom_at": "zone-boundary point k = (0, 0, 0.5)", "least_direct_gap_eV": 4.52, "least_direct_gap_at": "near k = (0.37, −0.51, 0.29)", "band_gap_with_spin_orbit_eV": 4.48}, "structure": {"cell": {"a": 6.9, "b": 7.312, "c": 8.158, "alpha": 97.93, "beta": 93.96, "gamma": 113.92}, "sites": [["C", "2i", 0.0108, 0.1926, 0.3078], ["C", "2i", 0.0737, 0.368, 0.802], ["C", "2i", 0.1102, 0.7461, 0.1305], ["C", "2i", 0.1133, 0.7962, 0.9716], ["C", "2i", 0.2663, 0.2856, 0.1027], ["C", "2i", 0.3177, 0.794, 0.2247], ["C", "2i", 0.4938, 0.7519, 0.4653], ["H", "2i", 0.0704, 0.0829, 0.3407], ["H", "2i", 0.0959, 0.3373, 0.3941], ["H", "2i", 0.1595, 0.8644, 0.6837], ["H", "2i", 0.2703, 0.8589, 0.9316], ["H", "2i", 0.2707, 0.2351, 0.9719], ["H", "2i", 0.3562, 0.4506, 0.1345], ["H", "2i", 0.3444, 0.2164, 0.178], ["H", "2i", 0.3981, 0.0868, 0.5061], ["H", "2i", 0.428, 0.3307, 0.6043], ["H", "2i", 0.4456, 0.6925, 0.5779], ["O", "2i", 0.2969, 0.7216, 0.3688], ["O", "2i", 0.4914, 0.887, 0.1812], ["N", "2i", 0.0463, 0.2216, 0.1371], ["N", "2i", 0.2203, 0.4677, 0.7432]], "relaxed_in": "r²SCAN+rVV10", "starting_structure": "a measured one from the Crystallography Open Database"}, "ground_state": {"method": "r²SCAN+rVV10", "program": "dft", "energy_above_hull_meV_per_atom": 230, "band_gap_eV": 3.63, "magnetic_order": "none"}, "notes_on_the_results": {"notes": ["Spin–orbit coupling doesn't change the gap in r²SCAN on this structure, and so is taken not to change HSE06's.", "The remaining notes are on the crystal's structure and ground state.", "Its volume ends 9% smaller and its cell's b ends 6% shorter than in the measured structure from which it began. The calculation leaves out thermal and zero-point expansion."]}, "run_times": {"this_property": ["HSE06 single point with band energies (42 atoms, 18 k-points, bands at 9 k-points): 30 s on 16 vCPUs (Intel Xeon).", "r²SCAN single point, 2 runs (42 atoms): 6 s (36 k-points) and 18 s (120 k-points) on 16 vCPUs (Intel Xeon).", "r²SCAN single point with band energies, 3 runs (42 atoms, 36 k-points): from 10 s (bands at 30 k-points) to 16 s (bands at 60 k-points) on 16 vCPUs (Intel Xeon), summing to 41 s.", "r²SCAN+SOC single point with band energies (42 atoms, 36 k-points, with a search for the band edges over many further k-points): 38 s on 16 vCPUs (Intel Xeon).", "Together these used 35 vCPU-minutes.", "Of these, the runs added for a study of the band edges with spin–orbit coupling (methods run: r²SCAN, r²SCAN+SOC) used 27 vCPU-minutes.", "A calculation may also rest on runs that weren't added for it."]}}